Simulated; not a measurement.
{"formula": "GeHTe", "space_group": "P-1", "property": "spin–orbit splittings at the band edges", "method": {"name": "r²SCAN with spin–orbit coupling", "program": "dft", "known_error": "In our tests on 11 semiconductors with no atom heavier than tellurium, r²SCAN's split-off energies were typically 5% under the measured ones (in Carrier and Wei, arXiv:cond-mat/0403409), while its gaps are usually too narrow, and its spin splittings have had only one test against measurement (Sakano et al., arXiv:1205.3005)."}, "notes": ["The bands, and so the gap, were made self-consistent with spin–orbit coupling, with no atom moved.", "The crystal has an inversion, which with time reversal keeps every level twofold, so no band's spins are split.", "Coordinates of k are in the reciprocal axes of the conventional cell."], "caution": "The crystal's structure or ground state is in some doubt; see the notes after the results.", "values": {"r²SCAN_gap_without_the_coupling_eV": 0.19, "r²SCAN_gap_with_the_coupling_eV": 0.17, "valence_top_at": "near k = (0.18, 0, 0.22)", "conduction_bottom_at": "near k = (0, 0.5, −0.44)", "valence_spin_splitting_meV": 0, "valence_spin_splitting_coefficient_α_eV_Å": 0, "conduction_spin_splitting_meV": 0, "conduction_spin_splitting_coefficient_α_eV_Å": 0}, "structure": {"cell": {"a": 4.006, "b": 4.597, "c": 7.936, "alpha": 90.95, "beta": 75.88, "gamma": 89.91}, "sites": [["Ge", "2i", 0.2175, 0.3166, 0.0661], ["H", "2i", 0.0338, 0.4371, 0.5204], ["Te", "2i", 0.3615, -0.0082, 0.7687]], "relaxed_in": "r²SCAN+rVV10", "starting_structure": "a calculated one from the Alexandria database"}, "ground_state": {"method": "r²SCAN+rVV10", "program": "dft", "energy_above_hull_meV_per_atom": 63, "magnetic_order": "none"}, "notes_on_the_results": {"notes": ["Without the coupling, neither edge is a threefold level that lies clear of the other bands, so no split-off energy is given.", "The remaining notes are on the crystal's structure and ground state.", "In r²SCAN+rVV10, a gap as narrow as this crystal's is often half the real one, or less."]}, "run_times": {"this_property": ["r²SCAN single point, 2 runs (6 atoms): 13 s (72 k-points) and 26 s (256 k-points) on 4 vCPUs (Intel Xeon).", "r²SCAN single point with band energies (6 atoms, 180 k-points, bands at 451 k-points): 12 s on 16 vCPUs (Intel Xeon).", "r²SCAN single point with band energies, 2 runs (6 atoms, 180 k-points): 17 s (bands at 30 k-points) and 18 s (bands at 90 k-points) on 4 vCPUs (Intel Xeon).", "r²SCAN+SOC single point with band energies (6 atoms, 108 k-points, with a search for the band edges over many further k-points): 16 s on 16 vCPUs (Intel Xeon).", "Together these used 12 vCPU-minutes."]}}